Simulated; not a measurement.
{"formula": "RbAuZrTe3", "space_group": "P2_1/m", "property": "Bader charges", "method": {"name": "r²SCAN+rVV10, with Bader's analysis of the density", "program": "our DFT code", "known_error": "In our tests on over 100 crystals, our DFT code's and VASP's mean charges of an element differed by 0.01 e in the median, and by about 0.3 e at most, in perchlorates, where our DFT code's match a calculation with all the electrons."}, "notes": ["Sites are numbered by element in the order of the structure's list, and are given only where an element's atoms differ by 0.05 e or more.", "A Bader charge is not an oxidation state: in a salt it's usually smaller, and in an alloy it also counts how the atoms share the space.", "Our own script averages the atoms' charges, and gives any maximum of the density on a bond between two like atoms of a non-metal or metalloid to those atoms.", "The values leave out spin–orbit coupling.", "The remaining notes are on the crystal's structure and ground state.", "The ground state's two gaps alone don't show whether spin–orbit coupling has inverted the bands.", "Without spin–orbit coupling, a narrow gap in r²SCAN+rVV10 of a compound of Sb, Te, Hg or Tl can be too wide as well as too narrow."], "values": {"mean_charges_e": {"Rb": 0.78, "Au": -0.35, "Zr": 1.81, "Te": -0.75}, "charges_of_unlike_sites_e": {"Te1": -0.72, "Te2": -0.49, "Te3": -1.02}, "mean_basin_volumes_Å3": {"Rb": 28.2, "Au": 24.4, "Zr": 14.8, "Te": 40.7}}, "structure": {"cell": {"a": 8.987, "b": 4.203, "c": 10.866, "beta": 112.52}, "sites": [["Rb", "2e", 0.239, 0.25, 0.2134], ["Au", "2e", 0.4159, 0.25, 0.8898], ["Zr", "2e", 0.7974, 0.25, 0.3281], ["Te", "2e", 0.4114, 0.25, 0.6384], ["Te", "2e", 0.7609, 0.25, 0.0576], ["Te", "2e", 0.9544, 0.25, 0.6262]], "relaxed_in": "r²SCAN+rVV10", "starting_structure": "a calculated one from the Alexandria database"}, "ground_state": {"method": "r²SCAN+rVV10", "program": "our DFT code", "energy_above_hull_meV_per_atom": 0, "magnetic_order": "none"}, "run_times": {"this_property": ["Our DFT code, r²SCAN+rVV10 single point with Bader charges (12 atoms, 120 k-points): 18 s on 16 vCPUs (AMD EPYC)."]}}